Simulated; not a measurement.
{"formula": "Fe3Pd12Zn", "space_group": "P4/mmm", "property": "plasma frequency and Fermi velocity", "method": {"name": "r²SCAN", "program": "The DFT code and BoltzTraP2 26.3.1", "known_error": "In our tests on 28 metals, its plasma frequencies missed the measured ones by 13% in the median and were mostly too high, most of all in the magnets Fe and FeSn, at 1.7 and 2.6 times the measured."}, "notes": ["BoltzTraP2 interpolated the bands from 1467 irreducible k-points. The sums over the Fermi surface are at 300 K, without spin–orbit coupling. The plasma frequency is Drude's, unscreened. All electrons are taken to have one mean free path λ, which isn't calculated. Correlations that make electrons heavier are left out.", "These are the figures of the magnetic order that is given, and can change much with that order.", "The remaining notes are on the crystal's structure and ground state.", "r²SCAN puts the magnetic metals Cr, Fe and Co too low in energy beside many of their compounds, so one that has been made can seem unstable, most of all where that element is among its competing phases.", "r²SCAN can give a metal moments that are too large, or that the real one lacks, and can choose the wrong order."], "structure": {"cell": {"a": 3.864, "c": 15.445}, "sites": [["Fe", "1a", 0, 0, 0], ["Fe", "2g", 0, 0, 0.2526], ["Pd", "1c", 0.5, 0.5, 0], ["Pd", "1d", 0.5, 0.5, 0.5], ["Pd", "2h", 0.5, 0.5, 0.2484], ["Pd", "4i", 0, 0.5, 0.1243], ["Pd", "4i", 0, 0.5, 0.3728], ["Zn", "1b", 0, 0, 0.5]], "relaxed_in": "r²SCAN", "starting_structure": "a calculated one from the Alexandria database"}, "values": {"plasma_frequency_eV": 4.65, "rms_fermi_velocity_1e5_m_per_s": 4.32, "resistivity_times_mean_free_path_1e-16_ohm_m2": 13.1, "lowest_plasma_frequency_eV": 4.53, "highest_plasma_frequency_eV": 4.7, "resistivity_times_mean_free_path_along_best_axis_1e-16_ohm_m2": 12.3, "resistivity_times_mean_free_path_along_worst_axis_1e-16_ohm_m2": 15.0, "spin_polarisation_of_current_percent": 51}, "ground_state": {"method": "r²SCAN", "program": "dft", "energy_above_hull_meV_per_atom": 17, "magnetic_order": "ferromagnetic"}, "notes_on_the_results": {"notes": ["The plasma frequency is 4.70 eV in the ab plane and 4.53 along c, with a root mean square of 4.65.", "The resistivity times λ is 12.3 × 10⁻¹⁶ Ω m² in the ab plane and 15.0 along c, with a harmonic mean of 13.1.", "The mean plasma frequency is 4.03 eV for the majority spin and 2.31 eV for the minority spin, which add in squares. In these sums the two spins have 0.16 and 0.48 states per eV and atom, with root-mean-square velocities of 7.59 and 2.47 × 10⁵ m/s. With one relaxation time, the current's spin polarisation is 51%, in favour of the majority spin."]}, "run_times": {"this_property": ["r²SCAN single point with band energies, 20 runs (16 atoms, 1,152 k-points, spin-polarised): from 45 s (bands at 44 k-points) to 3.5 min (bands at 245 k-points) on 16 vCPUs, summing to 41 min.", "BoltzTraP2, band interpolation and Boltzmann transport, 5 runs (16 atoms, 28 bands): from 19 s (44 irreducible k-points) to 49 s (1,467 irreducible k-points) on 4 vCPUs (AMD EPYC), summing to 2.8 min.", "Together these used 11 vCPU-hours."]}}